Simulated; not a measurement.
{"series": "on α-cristobalite SiO₂(101) with 4.9 single silanols per nm²: first GeCl₄ binds at O–H and loses Cl as HCl; and in this step HY replaces the grafted group's Cl with Y, releasing HCl", "what_changes": "the molecule HY", "about": "These values are gathered from the members' own records, and the series may have further members that aren't given here. A pair of members is compared in the methods that have both. The methods disagree on it if two put it in opposite orders, each by more than any stated margin, and it's otherwise too close to tell if one is within that margin. Signs are counted likewise. A percentage is null where the mean size is within the margin. Agreement between methods doesn't show that they're right.", "quantities": [{"quantity": "the barrier from the lowest earlier minimum on the surface to the saddle, in eV", "methods_and_checks": ["Plane-wave PAW DFT on slabs in VASP 6.6.1, with no zero-point terms. A learned potential proposed the structures, r²SCAN+rVV10 converged them, and any other method is a single point on those. This sort of step missed our check against measurements. Against 4 measured apparent activation energies, of silanes with silica's OH and of water with Al–CH₃, with zero-point terms added, r²SCAN+rVV10 was off by 0.27 eV on average (31% of their mean size), and too low in 2. On the same structures the error was 0.26 eV (30%) in HSE06-D3(BJ), 0.28 eV (33%) in rev-vdW-DF2, 0.48 eV (56%) in RPBE. Of 5 differences over 0.3 eV between those cases, r²SCAN+rVV10 had the right sign in 3, and was off by 0.45 eV (55%) on average. One reference was measured in supercritical CO₂, and one is our slope through two measured rates. No barrier of a metal precursor, or on a nitride, was checked. As a rough test of energies, one molecule's ligand exchanges in r²SCAN+rVV10 released this share of a whole cycle's measured heat, which includes the film's condensation: 72% for Al₂O₃. These checks, and any counts of repeated searches, are from calculations in our DFT code, another code. On our DFT code's structures for 81 cases, VASP's barriers and energies differed from that code's by a mean 0.016 eV in r²SCAN+rVV10 (1.4% of their mean size), by 0.009 eV or less in HSE06-D3(BJ) and RPBE (under 1%), and by 0.031 eV in rev-vdW-DF2 (3%). In the 38 quickest of 64 cases that were repeated whole, r²SCAN+rVV10's values differed by a median 0.013 eV (1%). But three of those searches ended with another path or site, and had values up to fourfold, or 1.5 eV, apart. RPBE has no dispersion term, so can put a state that dispersion binds, as it does a large adsorbed molecule, far too high. The methods' agreement is therefore also counted without it. A value “on a cluster” is a hybrid's on the slab, corrected to the named method on a cluster that is cut from it, and so isn't independent of that hybrid's."], "members": [{"member": "H₂O", "r²SCAN+rVV10": 0.76, "CCSD(T) on a cluster": 1.12, "HSE06-D3(BJ)": 0.92, "rev-vdW-DF2": 0.8, "RPBE": 1.17, "ωB97M-V on a cluster": 1.01}, {"member": "NH₃", "r²SCAN+rVV10": 0.76, "CCSD(T) on a cluster": 0.86, "HSE06-D3(BJ)": 0.75, "rev-vdW-DF2": 0.72, "RPBE": 0.72, "ωB97M-V on a cluster": 0.92}], "agreement": {"margin": 0.03, "all methods but CCSD(T) on a cluster and RPBE and ωB97M-V on a cluster": {"on_each_member's_sign": {"agree": 2, "disagree": 0}, "on_each_pair's_order": {"agree": 0, "disagree": 0, "too_close_to_tell": 1}}, "all methods": {"on_each_member's_sign": {"agree": 2, "disagree": 0}, "on_each_pair's_order": {"agree": 0, "disagree": 0, "too_close_to_tell": 1}}, "HSE06-D3(BJ) against r²SCAN+rVV10": {"on_each_member's_sign": {"agree": 2, "disagree": 0}, "on_each_pair's_order": {"agree": 0, "disagree": 0, "too_close_to_tell": 1}, "mean_difference": 0.075, "mean_absolute_difference_as_percent_of_the_mean_size": 11.2, "mean_absolute_difference_in_changes_between_members_as_percent_of_their_mean_size": null}, "rev-vdW-DF2 against r²SCAN+rVV10": {"on_each_member's_sign": {"agree": 2, "disagree": 0}, "on_each_pair's_order": {"agree": 0, "disagree": 0, "too_close_to_tell": 1}, "mean_difference": 0.0, "mean_absolute_difference_as_percent_of_the_mean_size": 5.3, "mean_absolute_difference_in_changes_between_members_as_percent_of_their_mean_size": null}, "CCSD(T) on a cluster against r²SCAN+rVV10": {"on_each_member's_sign": {"agree": 2, "disagree": 0}, "on_each_pair's_order": {"agree": 0, "disagree": 0, "too_close_to_tell": 1}, "mean_difference": 0.23, "mean_absolute_difference_as_percent_of_the_mean_size": 30.3, "mean_absolute_difference_in_changes_between_members_as_percent_of_their_mean_size": null}, "RPBE against r²SCAN+rVV10": {"on_each_member's_sign": {"agree": 2, "disagree": 0}, "on_each_pair's_order": {"agree": 0, "disagree": 0, "too_close_to_tell": 1}, "mean_difference": 0.185, "mean_absolute_difference_as_percent_of_the_mean_size": 29.6, "mean_absolute_difference_in_changes_between_members_as_percent_of_their_mean_size": null}, "ωB97M-V on a cluster against r²SCAN+rVV10": {"on_each_member's_sign": {"agree": 2, "disagree": 0}, "on_each_pair's_order": {"agree": 0, "disagree": 0, "too_close_to_tell": 1}, "mean_difference": 0.205, "mean_absolute_difference_as_percent_of_the_mean_size": 27.0, "mean_absolute_difference_in_changes_between_members_as_percent_of_their_mean_size": null}}}, {"quantity": "the largest rise on the whole way from the reactants to the products, any desorption included, in eV", "methods_and_checks": ["Plane-wave PAW DFT on slabs in VASP 6.6.1, with no zero-point terms. A learned potential proposed the structures, r²SCAN+rVV10 converged them, and any other method is a single point on those. This sort of step missed our check against measurements. Against 4 measured apparent activation energies, of silanes with silica's OH and of water with Al–CH₃, with zero-point terms added, r²SCAN+rVV10 was off by 0.27 eV on average (31% of their mean size), and too low in 2. On the same structures the error was 0.26 eV (30%) in HSE06-D3(BJ), 0.28 eV (33%) in rev-vdW-DF2, 0.48 eV (56%) in RPBE. Of 5 differences over 0.3 eV between those cases, r²SCAN+rVV10 had the right sign in 3, and was off by 0.45 eV (55%) on average. One reference was measured in supercritical CO₂, and one is our slope through two measured rates. No barrier of a metal precursor, or on a nitride, was checked. As a rough test of energies, one molecule's ligand exchanges in r²SCAN+rVV10 released this share of a whole cycle's measured heat, which includes the film's condensation: 72% for Al₂O₃. These checks, and any counts of repeated searches, are from calculations in our DFT code, another code. On our DFT code's structures for 81 cases, VASP's barriers and energies differed from that code's by a mean 0.016 eV in r²SCAN+rVV10 (1.4% of their mean size), by 0.009 eV or less in HSE06-D3(BJ) and RPBE (under 1%), and by 0.031 eV in rev-vdW-DF2 (3%). In the 38 quickest of 64 cases that were repeated whole, r²SCAN+rVV10's values differed by a median 0.013 eV (1%). But three of those searches ended with another path or site, and had values up to fourfold, or 1.5 eV, apart. RPBE has no dispersion term, so can put a state that dispersion binds, as it does a large adsorbed molecule, far too high. The methods' agreement is therefore also counted without it. A value “on a cluster” is a hybrid's on the slab, corrected to the named method on a cluster that is cut from it, and so isn't independent of that hybrid's."], "members": [{"member": "H₂O", "r²SCAN+rVV10": 0.76, "CCSD(T) on a cluster": 1.12, "HSE06-D3(BJ)": 0.92, "rev-vdW-DF2": 0.8, "RPBE": 1.17, "ωB97M-V on a cluster": 1.01}, {"member": "NH₃", "r²SCAN+rVV10": 1.09, "CCSD(T) on a cluster": 0.88, "HSE06-D3(BJ)": 1.02, "rev-vdW-DF2": 1.01, "RPBE": 0.72, "ωB97M-V on a cluster": 1.01}], "agreement": {"margin": 0.03, "all methods but CCSD(T) on a cluster and RPBE and ωB97M-V on a cluster": {"on_each_member's_sign": {"agree": 2, "disagree": 0}, "on_each_pair's_order": {"agree": 1, "disagree": 0}}, "all methods": {"on_each_member's_sign": {"agree": 2, "disagree": 0}, "on_each_pair's_order": {"agree": 0, "disagree": 1}}, "HSE06-D3(BJ) against r²SCAN+rVV10": {"on_each_member's_sign": {"agree": 2, "disagree": 0}, "on_each_pair's_order": {"agree": 1, "disagree": 0}, "mean_difference": 0.045, "mean_absolute_difference_as_percent_of_the_mean_size": 12.4, "mean_absolute_difference_in_changes_between_members_as_percent_of_their_mean_size": 69.7}, "rev-vdW-DF2 against r²SCAN+rVV10": {"on_each_member's_sign": {"agree": 2, "disagree": 0}, "on_each_pair's_order": {"agree": 1, "disagree": 0}, "mean_difference": -0.02, "mean_absolute_difference_as_percent_of_the_mean_size": 6.5, "mean_absolute_difference_in_changes_between_members_as_percent_of_their_mean_size": 36.4}, "CCSD(T) on a cluster against r²SCAN+rVV10": {"on_each_member's_sign": {"agree": 2, "disagree": 0}, "on_each_pair's_order": {"agree": 0, "disagree": 1}, "mean_difference": 0.075, "mean_absolute_difference_as_percent_of_the_mean_size": 30.8, "mean_absolute_difference_in_changes_between_members_as_percent_of_their_mean_size": 172.7}, "RPBE against r²SCAN+rVV10": {"on_each_member's_sign": {"agree": 2, "disagree": 0}, "on_each_pair's_order": {"agree": 0, "disagree": 1}, "mean_difference": 0.02, "mean_absolute_difference_as_percent_of_the_mean_size": 42.2, "mean_absolute_difference_in_changes_between_members_as_percent_of_their_mean_size": 236.4}, "ωB97M-V on a cluster against r²SCAN+rVV10": {"on_each_member's_sign": {"agree": 2, "disagree": 0}, "on_each_pair's_order": {"agree": 0, "disagree": 0, "too_close_to_tell": 1}, "mean_difference": 0.085, "mean_absolute_difference_as_percent_of_the_mean_size": 17.8, "mean_absolute_difference_in_changes_between_members_as_percent_of_their_mean_size": 100.0}}}, {"quantity": "the saddle's energy from the gas, in eV", "methods_and_checks": ["Plane-wave PAW DFT on slabs in VASP 6.6.1, with no zero-point terms. A learned potential proposed the structures, r²SCAN+rVV10 converged them, and any other method is a single point on those. This sort of step missed our check against measurements. Against 4 measured apparent activation energies, of silanes with silica's OH and of water with Al–CH₃, with zero-point terms added, r²SCAN+rVV10 was off by 0.27 eV on average (31% of their mean size), and too low in 2. On the same structures the error was 0.26 eV (30%) in HSE06-D3(BJ), 0.28 eV (33%) in rev-vdW-DF2, 0.48 eV (56%) in RPBE. Of 5 differences over 0.3 eV between those cases, r²SCAN+rVV10 had the right sign in 3, and was off by 0.45 eV (55%) on average. One reference was measured in supercritical CO₂, and one is our slope through two measured rates. No barrier of a metal precursor, or on a nitride, was checked. As a rough test of energies, one molecule's ligand exchanges in r²SCAN+rVV10 released this share of a whole cycle's measured heat, which includes the film's condensation: 72% for Al₂O₃. These checks, and any counts of repeated searches, are from calculations in our DFT code, another code. On our DFT code's structures for 81 cases, VASP's barriers and energies differed from that code's by a mean 0.016 eV in r²SCAN+rVV10 (1.4% of their mean size), by 0.009 eV or less in HSE06-D3(BJ) and RPBE (under 1%), and by 0.031 eV in rev-vdW-DF2 (3%). In the 38 quickest of 64 cases that were repeated whole, r²SCAN+rVV10's values differed by a median 0.013 eV (1%). But three of those searches ended with another path or site, and had values up to fourfold, or 1.5 eV, apart. RPBE has no dispersion term, so can put a state that dispersion binds, as it does a large adsorbed molecule, far too high. The methods' agreement is therefore also counted without it. A value “on a cluster” is a hybrid's on the slab, corrected to the named method on a cluster that is cut from it, and so isn't independent of that hybrid's."], "members": [{"member": "H₂O", "r²SCAN+rVV10": 0.02, "CCSD(T) on a cluster": 0.39, "HSE06-D3(BJ)": 0.19, "rev-vdW-DF2": 0.12, "RPBE": 0.78, "ωB97M-V on a cluster": 0.28}, {"member": "NH₃", "r²SCAN+rVV10": -0.13, "CCSD(T) on a cluster": 0.14, "HSE06-D3(BJ)": -0.08, "rev-vdW-DF2": -0.1, "RPBE": 0.43, "ωB97M-V on a cluster": 0.11}], "agreement": {"margin": 0.03, "all methods but CCSD(T) on a cluster and RPBE and ωB97M-V on a cluster": {"on_each_member's_sign": {"agree": 1, "disagree": 0, "too_close_to_tell": 1}, "on_each_pair's_order": {"agree": 1, "disagree": 0}}, "all methods": {"on_each_member's_sign": {"agree": 0, "disagree": 1, "too_close_to_tell": 1}, "on_each_pair's_order": {"agree": 1, "disagree": 0}}, "HSE06-D3(BJ) against r²SCAN+rVV10": {"on_each_member's_sign": {"agree": 1, "disagree": 0, "too_close_to_tell": 1}, "on_each_pair's_order": {"agree": 1, "disagree": 0}, "mean_difference": 0.11, "mean_absolute_difference_as_percent_of_the_mean_size": 146.7, "mean_absolute_difference_in_changes_between_members_as_percent_of_their_mean_size": 80.0}, "rev-vdW-DF2 against r²SCAN+rVV10": {"on_each_member's_sign": {"agree": 1, "disagree": 0, "too_close_to_tell": 1}, "on_each_pair's_order": {"agree": 1, "disagree": 0}, "mean_difference": 0.065, "mean_absolute_difference_as_percent_of_the_mean_size": 86.7, "mean_absolute_difference_in_changes_between_members_as_percent_of_their_mean_size": 46.7}, "CCSD(T) on a cluster against r²SCAN+rVV10": {"on_each_member's_sign": {"agree": 0, "disagree": 1, "too_close_to_tell": 1}, "on_each_pair's_order": {"agree": 1, "disagree": 0}, "mean_difference": 0.32, "mean_absolute_difference_as_percent_of_the_mean_size": 426.7, "mean_absolute_difference_in_changes_between_members_as_percent_of_their_mean_size": 66.7}, "RPBE against r²SCAN+rVV10": {"on_each_member's_sign": {"agree": 0, "disagree": 1, "too_close_to_tell": 1}, "on_each_pair's_order": {"agree": 1, "disagree": 0}, "mean_difference": 0.66, "mean_absolute_difference_as_percent_of_the_mean_size": 880.0, "mean_absolute_difference_in_changes_between_members_as_percent_of_their_mean_size": 133.3}, "ωB97M-V on a cluster against r²SCAN+rVV10": {"on_each_member's_sign": {"agree": 0, "disagree": 1, "too_close_to_tell": 1}, "on_each_pair's_order": {"agree": 1, "disagree": 0}, "mean_difference": 0.25, "mean_absolute_difference_as_percent_of_the_mean_size": 333.3, "mean_absolute_difference_in_changes_between_members_as_percent_of_their_mean_size": 13.3}}}, {"quantity": "the adsorption energy, in eV", "methods_and_checks": ["Plane-wave PAW DFT on slabs in VASP 6.6.1, with no zero-point terms. A learned potential proposed the structures, r²SCAN+rVV10 converged them, and any other method is a single point on those. This sort of step missed our check against measurements. Against 4 measured apparent activation energies, of silanes with silica's OH and of water with Al–CH₃, with zero-point terms added, r²SCAN+rVV10 was off by 0.27 eV on average (31% of their mean size), and too low in 2. On the same structures the error was 0.26 eV (30%) in HSE06-D3(BJ), 0.28 eV (33%) in rev-vdW-DF2, 0.48 eV (56%) in RPBE. Of 5 differences over 0.3 eV between those cases, r²SCAN+rVV10 had the right sign in 3, and was off by 0.45 eV (55%) on average. One reference was measured in supercritical CO₂, and one is our slope through two measured rates. No barrier of a metal precursor, or on a nitride, was checked. As a rough test of energies, one molecule's ligand exchanges in r²SCAN+rVV10 released this share of a whole cycle's measured heat, which includes the film's condensation: 72% for Al₂O₃. These checks, and any counts of repeated searches, are from calculations in our DFT code, another code. On our DFT code's structures for 81 cases, VASP's barriers and energies differed from that code's by a mean 0.016 eV in r²SCAN+rVV10 (1.4% of their mean size), by 0.009 eV or less in HSE06-D3(BJ) and RPBE (under 1%), and by 0.031 eV in rev-vdW-DF2 (3%). In the 38 quickest of 64 cases that were repeated whole, r²SCAN+rVV10's values differed by a median 0.013 eV (1%). But three of those searches ended with another path or site, and had values up to fourfold, or 1.5 eV, apart. RPBE has no dispersion term, so can put a state that dispersion binds, as it does a large adsorbed molecule, far too high. The methods' agreement is therefore also counted without it. A value “on a cluster” is a hybrid's on the slab, corrected to the named method on a cluster that is cut from it, and so isn't independent of that hybrid's."], "members": [{"member": "H₂O", "r²SCAN+rVV10": -0.74, "CCSD(T) on a cluster": -0.73, "HSE06-D3(BJ)": -0.73, "rev-vdW-DF2": -0.69, "RPBE": -0.39, "ωB97M-V on a cluster": -0.73}, {"member": "NH₃", "r²SCAN+rVV10": -0.9, "CCSD(T) on a cluster": -0.72, "HSE06-D3(BJ)": -0.83, "rev-vdW-DF2": -0.82, "RPBE": -0.29, "ωB97M-V on a cluster": -0.81}], "agreement": {"margin": 0.03, "all methods but CCSD(T) on a cluster and RPBE and ωB97M-V on a cluster": {"on_each_member's_sign": {"agree": 2, "disagree": 0}, "on_each_pair's_order": {"agree": 1, "disagree": 0}}, "all methods": {"on_each_member's_sign": {"agree": 2, "disagree": 0}, "on_each_pair's_order": {"agree": 0, "disagree": 1}}, "HSE06-D3(BJ) against r²SCAN+rVV10": {"on_each_member's_sign": {"agree": 2, "disagree": 0}, "on_each_pair's_order": {"agree": 1, "disagree": 0}, "mean_difference": 0.04, "mean_absolute_difference_as_percent_of_the_mean_size": 4.9, "mean_absolute_difference_in_changes_between_members_as_percent_of_their_mean_size": 37.5}, "rev-vdW-DF2 against r²SCAN+rVV10": {"on_each_member's_sign": {"agree": 2, "disagree": 0}, "on_each_pair's_order": {"agree": 1, "disagree": 0}, "mean_difference": 0.065, "mean_absolute_difference_as_percent_of_the_mean_size": 7.9, "mean_absolute_difference_in_changes_between_members_as_percent_of_their_mean_size": 18.8}, "CCSD(T) on a cluster against r²SCAN+rVV10": {"on_each_member's_sign": {"agree": 2, "disagree": 0}, "on_each_pair's_order": {"agree": 0, "disagree": 0, "too_close_to_tell": 1}, "mean_difference": 0.095, "mean_absolute_difference_as_percent_of_the_mean_size": 11.6, "mean_absolute_difference_in_changes_between_members_as_percent_of_their_mean_size": 106.2}, "RPBE against r²SCAN+rVV10": {"on_each_member's_sign": {"agree": 2, "disagree": 0}, "on_each_pair's_order": {"agree": 0, "disagree": 1}, "mean_difference": 0.48, "mean_absolute_difference_as_percent_of_the_mean_size": 58.5, "mean_absolute_difference_in_changes_between_members_as_percent_of_their_mean_size": 162.5}, "ωB97M-V on a cluster against r²SCAN+rVV10": {"on_each_member's_sign": {"agree": 2, "disagree": 0}, "on_each_pair's_order": {"agree": 1, "disagree": 0}, "mean_difference": 0.05, "mean_absolute_difference_as_percent_of_the_mean_size": 6.1, "mean_absolute_difference_in_changes_between_members_as_percent_of_their_mean_size": 50.0}}}, {"quantity": "the reaction energy, in eV", "methods_and_checks": ["Plane-wave PAW DFT on slabs in VASP 6.6.1, with no zero-point terms. A learned potential proposed the structures, r²SCAN+rVV10 converged them, and any other method is a single point on those. This sort of step missed our check against measurements. Against 4 measured apparent activation energies, of silanes with silica's OH and of water with Al–CH₃, with zero-point terms added, r²SCAN+rVV10 was off by 0.27 eV on average (31% of their mean size), and too low in 2. On the same structures the error was 0.26 eV (30%) in HSE06-D3(BJ), 0.28 eV (33%) in rev-vdW-DF2, 0.48 eV (56%) in RPBE. Of 5 differences over 0.3 eV between those cases, r²SCAN+rVV10 had the right sign in 3, and was off by 0.45 eV (55%) on average. One reference was measured in supercritical CO₂, and one is our slope through two measured rates. No barrier of a metal precursor, or on a nitride, was checked. As a rough test of energies, one molecule's ligand exchanges in r²SCAN+rVV10 released this share of a whole cycle's measured heat, which includes the film's condensation: 72% for Al₂O₃. These checks, and any counts of repeated searches, are from calculations in our DFT code, another code. On our DFT code's structures for 81 cases, VASP's barriers and energies differed from that code's by a mean 0.016 eV in r²SCAN+rVV10 (1.4% of their mean size), by 0.009 eV or less in HSE06-D3(BJ) and RPBE (under 1%), and by 0.031 eV in rev-vdW-DF2 (3%). In the 38 quickest of 64 cases that were repeated whole, r²SCAN+rVV10's values differed by a median 0.013 eV (1%). But three of those searches ended with another path or site, and had values up to fourfold, or 1.5 eV, apart. RPBE has no dispersion term, so can put a state that dispersion binds, as it does a large adsorbed molecule, far too high. The methods' agreement is therefore also counted without it. A value “on a cluster” is a hybrid's on the slab, corrected to the named method on a cluster that is cut from it, and so isn't independent of that hybrid's."], "members": [{"member": "H₂O", "r²SCAN+rVV10": 0.04, "CCSD(T) on a cluster": 0.03, "HSE06-D3(BJ)": 0.11, "rev-vdW-DF2": 0.08, "RPBE": 0.11, "ωB97M-V on a cluster": 0.07}, {"member": "NH₃", "r²SCAN+rVV10": 0.2, "CCSD(T) on a cluster": 0.16, "HSE06-D3(BJ)": 0.19, "rev-vdW-DF2": 0.19, "RPBE": 0.25, "ωB97M-V on a cluster": 0.2}], "agreement": {"margin": 0.03, "all methods but CCSD(T) on a cluster and RPBE and ωB97M-V on a cluster": {"on_each_member's_sign": {"agree": 2, "disagree": 0}, "on_each_pair's_order": {"agree": 1, "disagree": 0}}, "all methods": {"on_each_member's_sign": {"agree": 1, "disagree": 0, "too_close_to_tell": 1}, "on_each_pair's_order": {"agree": 1, "disagree": 0}}, "HSE06-D3(BJ) against r²SCAN+rVV10": {"on_each_member's_sign": {"agree": 2, "disagree": 0}, "on_each_pair's_order": {"agree": 1, "disagree": 0}, "mean_difference": 0.03, "mean_absolute_difference_as_percent_of_the_mean_size": 33.3, "mean_absolute_difference_in_changes_between_members_as_percent_of_their_mean_size": 50.0}, "rev-vdW-DF2 against r²SCAN+rVV10": {"on_each_member's_sign": {"agree": 2, "disagree": 0}, "on_each_pair's_order": {"agree": 1, "disagree": 0}, "mean_difference": 0.015, "mean_absolute_difference_as_percent_of_the_mean_size": 20.8, "mean_absolute_difference_in_changes_between_members_as_percent_of_their_mean_size": 31.3}, "CCSD(T) on a cluster against r²SCAN+rVV10": {"on_each_member's_sign": {"agree": 1, "disagree": 0, "too_close_to_tell": 1}, "on_each_pair's_order": {"agree": 1, "disagree": 0}, "mean_difference": -0.025, "mean_absolute_difference_as_percent_of_the_mean_size": 20.8, "mean_absolute_difference_in_changes_between_members_as_percent_of_their_mean_size": 18.8}, "RPBE against r²SCAN+rVV10": {"on_each_member's_sign": {"agree": 2, "disagree": 0}, "on_each_pair's_order": {"agree": 1, "disagree": 0}, "mean_difference": 0.06, "mean_absolute_difference_as_percent_of_the_mean_size": 50.0, "mean_absolute_difference_in_changes_between_members_as_percent_of_their_mean_size": 12.5}, "ωB97M-V on a cluster against r²SCAN+rVV10": {"on_each_member's_sign": {"agree": 2, "disagree": 0}, "on_each_pair's_order": {"agree": 1, "disagree": 0}, "mean_difference": 0.015, "mean_absolute_difference_as_percent_of_the_mean_size": 12.5, "mean_absolute_difference_in_changes_between_members_as_percent_of_their_mean_size": 18.8}}}]}